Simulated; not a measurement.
{"series": "A metal's adatom takes a ligand from the terrace and desorbs (the metal and its face: W on W(110); the element that it takes: Cl; the atoms of that element that it already has: 4; its other ligands, which are O atoms: 0)", "what_changes": "the atoms of that element on the cell's terrace", "about": "These values are gathered from the members' own records, and the series may have further members that aren't given here. A pair of members is compared in the methods that have both. The methods disagree on it if two put it in opposite orders, each by more than any stated margin, and it's otherwise too close to tell if one is within that margin. Signs are counted likewise. A percentage is null where the mean size is within the margin. Agreement between methods doesn't show that they're right.", "quantities": [{"quantity": "the barrier to the ligand's uptake, from the lowest earlier minimum, in eV", "methods_and_checks": ["Plane-wave PAW DFT on slabs in the DFT code, with no zero-point terms. A learned potential proposed the structures, r²SCAN+rVV10 converged them, and any other method is a single point on those. This sort of step hasn't been checked against measurements. In a related check of 14 measured bonds of H, O, Cl and I atoms to metals, r²SCAN+rVV10 overbound by a mean 12% (28% in the four with a halogen), where RPBE erred by 5%. RPBE has no dispersion term, so can put a state that dispersion binds, as it does a large adsorbed molecule, far too high. The methods' agreement is therefore also counted without it. Each member's path starts from just one arrangement. So a difference of several tenths of an eV, or as much as a barrier itself, may only reflect the side from which the ligand comes, or a missed path."], "agreement": {"margin": 0.03, "all methods but RPBE": {"on_each_pair's_order": {"agree": 1, "disagree": 0}}, "all methods": {"on_each_pair's_order": {"agree": 1, "disagree": 0}}, "rev-vdW-DF2 against r²SCAN+rVV10": {"on_each_pair's_order": {"agree": 1, "disagree": 0}, "mean_difference": 0.02, "mean_absolute_difference_as_percent_of_the_mean_size": 8.5}, "RPBE against r²SCAN+rVV10": {"on_each_pair's_order": {"agree": 1, "disagree": 0}, "mean_difference": -0.005, "mean_absolute_difference_as_percent_of_the_mean_size": 22.0}}}, {"quantity": "the reaction energy of the ligand's uptake, to the lowest adsorbed product found, in eV"}, {"quantity": "the desorption energy of the lowest adsorbed product found, in eV"}, {"quantity": "the reaction energy, to the product in the gas, in eV", "methods_and_checks": ["Plane-wave PAW DFT on slabs in the DFT code, with no zero-point terms. A learned potential proposed the structures, r²SCAN+rVV10 converged them, and any other method is a single point on those. This sort of step hasn't been checked against measurements. In a related check of 14 measured bonds of H, O, Cl and I atoms to metals, r²SCAN+rVV10 overbound by a mean 12% (28% in the four with a halogen), where RPBE erred by 5%. RPBE has no dispersion term, so can put a state that dispersion binds, as it does a large adsorbed molecule, far too high. The methods' agreement is therefore also counted without it."], "agreement": {"margin": 0.03, "all methods but RPBE": {"on_each_pair's_order": {"agree": 2, "disagree": 0, "too_close_to_tell": 1}}, "all methods": {"on_each_pair's_order": {"agree": 2, "disagree": 0, "too_close_to_tell": 1}}, "rev-vdW-DF2 against r²SCAN+rVV10": {"on_each_pair's_order": {"agree": 2, "disagree": 0, "too_close_to_tell": 1}, "mean_difference": -0.51, "mean_absolute_difference_as_percent_of_the_mean_size": 7.7}, "RPBE against r²SCAN+rVV10": {"on_each_pair's_order": {"agree": 2, "disagree": 0, "too_close_to_tell": 1}, "mean_difference": -2.92, "mean_absolute_difference_as_percent_of_the_mean_size": 43.8}}}]}